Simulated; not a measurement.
{"formula": "BaLaAsO", "space_group": "Pmc2_1", "property": "electric field gradients and quadrupole couplings", "method": {"name": "r²SCAN+rVV10", "program": "dft", "known_error": "In our tests on 74 crystals, 83 quadrupole couplings of various elements lay typically 10% from the measured ones, and within 25% four times in five, though small ones can be far off."}, "notes": ["The gradients are for atoms at rest. Vzz is the tensor's principal value of largest size. A coupling is the size of eQVzz/h, for the isotope's tabulated quadrupole moment Q (Stone, IAEA, INDC(NDS)-0833, 2021)."], "caution": "The crystal's structure or ground state is in some doubt; see the notes after the results.", "values": {"sites": {"Ba": {"Vzz_1e21_V_per_m2": 17.8, "asymmetry": 0.65, "isotope": "137Ba", "quadrupole_coupling_size_MHz": 102, "highest_NQR_line_MHz": 54.3}, "La": {"Vzz_1e21_V_per_m2": -26.0, "asymmetry": 0.13, "isotope": "139La", "quadrupole_coupling_size_MHz": 130, "highest_NQR_line_MHz": 27.7}, "As": {"Vzz_1e21_V_per_m2": 3.49, "asymmetry": 0.04, "Vzz_axis": "at 72° to its shortest bond (to La)", "isotope": "75As", "quadrupole_coupling_size_MHz": 26.3, "highest_NQR_line_MHz": 13.1}, "O": {"Vzz_1e21_V_per_m2": -0.65, "asymmetry": 0.08, "isotope": "17O", "quadrupole_coupling_size_MHz": 0.402, "highest_NQR_line_MHz": 0.12}}}, "structure": {"cell": {"a": 4.553, "b": 7.284, "c": 7.125}, "sites": [["Ba", "2a", 0, 0.1362, 0], ["La", "2b", 0.5, 0.4733, 0.3065], ["As", "2a", 0, 0.314, 0.5569], ["O", "2b", 0.5, 0.2901, 0.0389]], "relaxed_in": "r²SCAN+rVV10", "starting_structure": "a calculated one from the Open Quantum Materials Database"}, "ground_state": {"method": "r²SCAN+rVV10", "program": "dft", "energy_above_hull_meV_per_atom": 129, "magnetic_order": "none"}, "notes_on_the_results": {"notes": ["Among the atoms of As, Vzz lies along 2 different directions.", "By Löwdin's projections, As's p orbital along the axis of Vzz holds 1.34 electrons, and the two across it 1.36 each on average. These counts move charge from anions to cations, so they compare only between sites with like neighbours, and to about 0.03 electron. In our tests an imbalance of under 0.2 electron followed the gradient poorly.", "The remaining notes are on the crystal's structure and ground state.", "At its size, the gap in r²SCAN+rVV10 is typically 20 to 40% too narrow, by our tests, and can be under half the real one."]}, "run_times": {"this_property": ["r²SCAN+rVV10 single point with electric field gradients (8 atoms, 160 k-points): 23 s on 4 vCPUs (AMD EPYC).", "r²SCAN+rVV10 single point (8 atoms, 160 k-points): 31 s on 4 vCPUs (AMD EPYC).", "Together these used 3.6 vCPU-minutes."]}}